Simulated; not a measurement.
{"step": "SiCH3* + H* → CH4* + Si*", "face": "Ti₅Si₃(0001)", "about": "Part of a network of reactions for the thermal atomic layer deposition of Ti5Si3 on itself. The slab was cut from the crystal at rev-vdW-DF2's lattice (a = 7.444, c = 5.105 Å), and is 7.7 Å thick, with its lowest 53% of atoms held and Si and Ti outermost. In rev-vdW-DF2 it had the lowest surface energy of 13 endings of 3 low-index faces that aren't polar, each in its smallest cell, at chemical potentials midway between those of the film's equilibria with its two neighbouring solids. It's a magnet in rev-vdW-DF2, with up to 0.3 μB on an atom, and the learned potentials that proposed its structures take no spin. In rev-vdW-DF2's tests of this slab with Cl, CO and an adatom, a finer k-mesh than the energies' moved an energy of adsorption by up to 0.005 eV (0.2%), and more held layers by 0.08 eV (3.8%), where the percentages are of those energies' mean size. The moments lie in the slab's held underside, and the calculated crystal has none. They vary by a few μB a cell with the method and the k-mesh, at little cost in energy. r²SCAN+rVV10 would make the clean slab a stronger magnet, and 10 meV an atom lower than without spin, but that state isn't used.", "method": "Plane-wave PAW DFT in our DFT code. rev-vdW-DF2 made the structures and vibrations, from starts that learned potentials proposed, and r²SCAN+rVV10, optB88-vdW and RPBE are single points on those structures. optB88-vdW is close kin to rev-vdW-DF2, so their agreement shows little, and RPBE has no dispersion, so it binds large fragments too weakly. A star marks what is adsorbed. Each fragment is alone in its cell on a clean face, where a film that grows is crowded and rough. Energies are electronic, with no zero-point energy unless they say so. The slab is Ti54Si36, with its lowest 48 atoms held, in a cell of 1.44 nm² by 27.5 Å, with a dipole correction. Its k-mesh is 2×2 shifted for structures and 3×3 shifted for energies, which are extrapolated from a Gaussian smearing of 0.2 eV. Each energy had a search for lower electronic states. rev-vdW-DF2's also tested for a magnet, and the other methods have spin only where it found one. Wavenumbers are with the slab held still, so by the reduced mass the stretch of a bond to one of its atoms is too low, by up to about half where that atom is much the lighter. Reactants and products are each at their lowest found, and apart, from runs that aren't among those timed here. Atoms count as bonded within 1.22 times the sum of their covalent radii plus 0.1 Å, and hollows of different stacking aren't told apart.", "search": "The learned potential PET-MAD began 36 scans and 80 guesses with the bonds half made, and refined the lowest, which it also tried at 24 other places. Another learned potential climbed from 32 copies of the lowest tops. DFT tried 2 of the lowest paths, and a lower one may exist. Moves between sites and conformers are taken to be faster than the step. One calculator jumped between all these structures, which is the likely cause of any warning on its trajectory's energy.", "known_errors": ["Against 15 barriers of small molecules on Ru, Rh, Ir and NiAl, derived from measurements (three are those of functionals that match molecular beams, one of them RPBE), the mean absolute error was 0.41 eV (46% of the mean size) in rev-vdW-DF2, 0.50 (55%) in r²SCAN+rVV10, 0.35 (39%) in optB88-vdW and 0.16 (18%) in RPBE. On average rev-vdW-DF2 put the 7 from the gas 0.56 eV (77%) too low, the 5 splittings on the surface 0.29 eV (31%) too low and the 3 recombinations 0.28 eV (22%) too high. In rev-vdW-DF2, 29 differences between them of over 0.2 eV (0.87 on average) were 58% off, and 86% had the right sign. So rev-vdW-DF2 missed our pass mark (0.2 eV and 25%, with differences under 50% off and 85% right in sign). RPBE met it. Trends between faces are barely tested. No measured case had a halogen, a precursor or a large ligand, or was on Mo or a silicide.", "A random 162 steps were searched again on PET-MAD alone, about three times as hard and from another seed. In rev-vdW-DF2 its top was over 0.1 eV lower (about 14% of a typical barrier) in 24, and that much higher in 11. Only 10 of the lower ones were converged saddles that lead to the products, and those were at most 0.5 eV lower.", "As a test of the program alone, VASP made r²SCAN+rVV10 single points on the same structures for 1099 steps of smaller fragments without spin. Its barriers differed from our DFT code's by a mean 0.004 eV (0.6% of their mean size), and by at most 0.03."], "outcome": "The top is a saddle that was converged on DFT's forces, with a negative curvature along its mode. DFT relaxations from its two sides gave the structures before and after it. Those could stop at 0.05 eV/Å, so either may be a shelf and no true minimum.", "reaction_energy_eV": {"rev-vdW-DF2": 1.3, "r²SCAN+rVV10": 1.38, "optB88-vdW": 1.25, "RPBE": 1.09, "range": "0.29 eV, 23% of their mean size (0.13 eV without RPBE)", "signs": "agree"}, "in_rev-vdW-DF2": {"apart": {"SiCH3*": "C to 1 Ti; H to 1 Ti; Si to 1 Si and 3 Ti", "H*": "H to 3 Ti", "CH4*": "no bond to the slab", "Si*": "Si to 1 Si and 3 Ti"}, "along_the_path": {"before": {"eV_against_the_top_on_the_structures_mesh": -1.9, "parting_C1–Si5_Å": 1.89, "forming_C1–H6_Å": 2.79, "bonded": "Si to 2 Si and 2 Ti; H to 1 Si and 2 Ti"}, "top": {"eV_against_the_top_on_the_structures_mesh": 0.0, "parting_C1–Si5_Å": 2.15, "forming_C1–H6_Å": 1.39, "bonded": "Si to 2 Si and 2 Ti"}, "after": {"eV_against_the_top_on_the_structures_mesh": -2.2, "parting_C1–Si5_Å": 3.61, "forming_C1–H6_Å": 1.1, "bonded": "Si to 3 Si and 3 Ti"}}, "at_the_top": {"bonds_to_the_slab_Å": {"Si5–Si(s)": [2.39, 2.44], "Si5–Ti(s)": [2.47, 2.69]}, "own_bonds_Å": {"C1–H2": 1.1, "C1–H3": 1.1, "C1–H4": 1.1, "C1–Si5": 2.15, "C1–H6": 1.39, "Si5–H6": 1.79}, "bader_charge_e": -0.2, "bader_charges_e": {"C1": -0.45, "H2": 0.06, "H3": 0.07, "H4": 0.06, "Si5": 0.09, "H6": -0.03}, "work_function_eV": {"clean": 4.54, "with_it": 4.08}, "d_band_centre_of_the_bonded_atoms_when_clean_eV": 1.08, "moment_of_the_cell_μB": {"clean": 2.07, "with_it": 0.45}, "largest_move_of_a_slab_atom_Å": 0.17, "wavenumbers_cm-1": "1236i 92i 91 138 149 225 237 425 504 690 943 1033 1299 1364 1412 2912 2979 3044", "structure_Å": "C1 0.00 0.00 2.78; H2 0.00 -1.08 2.95; H3 -0.65 0.47 3.54; H4 1.01 0.43 2.91; Si5 -1.38 0.73 1.30; H6 0.20 -0.12 1.41; Ti(s) -0.58 0.07 -1.18; Ti(s) -2.81 2.07 -0.21; Si(s) -2.76 -0.77 0.06; Si(s) -0.22 2.40 -0.07"}}, "doubts": ["Some of these results are doubtful; see the notes after them."], "notes_on_the_results": {"doubts": ["SiCH3* has no spin in r²SCAN+rVV10, which would make the slab a stronger magnet. Its energy includes rev-vdW-DF2's change with spin less the clean slab's, of -0.01 eV.", "SiCH3* had the program's warning on its electronic state: unconfirmed state.", "H* has no spin in r²SCAN+rVV10, which would make the slab a stronger magnet. Its energy includes rev-vdW-DF2's change with spin less the clean slab's, of -0.03 eV.", "H* had the program's warning on its electronic state: changed order, unconfirmed state.", "CH4* has no spin in r²SCAN+rVV10, which would make the slab a stronger magnet. Its energy includes rev-vdW-DF2's change with spin less the clean slab's, of -0.01 eV.", "CH4* had the program's warning on its electronic state: unconfirmed state.", "Si* has no spin in r²SCAN+rVV10, which would make the slab a stronger magnet. Its energy includes rev-vdW-DF2's change with spin less the clean slab's, of -0.01 eV.", "Si* had the program's warning on its electronic state: unconfirmed state.", "The top has a second imaginary mode, of 92i cm⁻¹, so a lower structure may lie near.", "The top has no spin in r²SCAN+rVV10, which would make the slab a stronger magnet. Its energy includes rev-vdW-DF2's change with spin less the clean slab's, of -0.02 eV.", "The top had the program's warning on its electronic state: unconfirmed state."]}, "run_times": ["a search for a fragment's poses with the learned potential PET-MAD (95 atoms): 229 s on 16 vCPUs (AMD EPYC).", "a search for a step's saddles with the learned potential PET-MAD (96 atoms): 6,218 s on 16 vCPUs (Intel Xeon).", "rev-vdW-DF2 search for a saddle and its ends in our DFT code, with the learned potential PET-MAD choosing the steps, 2 runs (96 atoms): 2,551 to 7,416 s each on 16 vCPUs (AMD EPYC, Intel Xeon).", "rev-vdW-DF2 relaxation of a slab in our DFT code (90 atoms): 360 s on 16 vCPUs (AMD EPYC).", "rev-vdW-DF2 single point on a slab in our DFT code, with a search for lower electronic states, 5 runs (90 to 96 atoms): 103 to 3,225 s each on 16 vCPUs (AMD EPYC, Intel Xeon).", "r²SCAN+rVV10 single point on a slab in our DFT code, with a search for lower electronic states, 2 runs (90 to 96 atoms): 168 to 262 s each on 16 vCPUs (AMD EPYC).", "optB88-vdW single point on a slab in our DFT code, with a search for lower electronic states, 2 runs (90 to 96 atoms): 2,273 to 2,312 s each on 16 vCPUs (Intel Xeon).", "RPBE single point on a slab in our DFT code, with a search for lower electronic states, 2 runs (90 to 96 atoms): 973 to 1,827 s each on 16 vCPUs (AMD EPYC).", "searches for saddles and their ends with a learned potential, and not DFT (96 atoms): 12 s on one shared H100.", "rev-vdW-DF2 force constants of an adsorbate by finite differences in our DFT code (96 atoms): 2,812 s on 16 vCPUs (AMD EPYC)."]}